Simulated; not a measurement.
{"formula": "HgNp2Cl6", "space_group": "C2/m", "property": "orbital make-up of the electronic states", "method": {"name": "r²SCAN+rVV10, with Löwdin's projections of the states", "program": "our DFT code", "known_error": "In our tests on 61 crystals, our DFT code and VASP agreed within 0.05 eV on a centre and 1 point on a share nine times in ten, but another choice of orbitals often changes a share by 10 to 60% of itself, and typically moves a centre by 0.1 eV, or by 0.3 for an early metal's d and 0.7 for a metal's p."}, "notes": ["Our DFT code projects the states on free atoms' orbitals, made orthogonal by Löwdin's method, and our own script averages over energy, so counts and shares are approximate.", "A shell's centre is the mean energy of the middle 80% of its filled states, over all its element's atoms, and its marks are the means around their 10% and 90% points. Its count includes its share of the bonds, so a formally empty shell has one too.", "In reality the 5f states of Np are much changed by spin–orbit coupling and by correlation, which are left out, so their figures are only a rough guide.", "The shares of the highest filled and the lowest empty state are means over any states that are degenerate with them. Those within 0.3 eV can differ, since a flatter band nearby can outweigh that state.", "The rest of the states lies in shells that aren't named, such as most elements' outer s, or in no orbital, as between the atoms. Most metals' empty p shells aren't projected on, so their neighbours' counts and shares take in part of that weight.", "The d shell of Np is wide enough to take in part of the neighbours' states, so its weight in the filled states can be too high.", "These states are calculated without spin–orbit coupling, which would split Hg 5d.", "The remaining notes are on the crystal's structure and ground state.", "A partly filled 5f shell has several states in r²SCAN, and a calculation can end in one that is up to 0.1 eV per atom above the lowest, with another gap and another ranking of the magnetic orders. An order of the 5f electrons can distort a crystal far more here than it really does: in our tests it strained a cubic one by 3.5%.", "The ground state's moments on neptunium are the spins alone, without the orbital moments that spin–orbit coupling brings. The real moments on neptunium, and their order, may be quite different, or they may vanish.", "r²SCAN puts the filled 5f levels of neptunium too high and the empty ones too low, so the real gap may be much wider than r²SCAN's, as it was by 1.5 to 2 eV in our tests of three dioxides.", "With spin–orbit coupling a gap in r²SCAN+rVV10 is usually too narrow, so it needn't be nearer the real one than the gap without.", "r²SCAN+rVV10 can choose the wrong magnetic order, or give one to a crystal that really has none."], "structure": {"cell": {"a": 8.218, "b": 11.258, "c": 6.436, "beta": 100.46}, "sites": [["Hg", "2a", 0, 0, 0], ["Np", "4h", 0, 0.3114, 0.5], ["Cl", "4i", 0.3944, 0, 0.2419], ["Cl", "8j", 0.2468, 0.3143, 0.2583]], "relaxed_in": "r²SCAN+rVV10", "starting_structure": "a calculated one from the Alexandria database"}, "values": {"filled_shells": {"Hg 5d": {"electrons_per_atom": 10.0, "centre_eV": -4.66, "lower_mark_eV": -4.8, "upper_mark_eV": -4.3}, "Np 6d": {"electrons_per_atom": 1.6, "centre_eV": null, "lower_mark_eV": null, "upper_mark_eV": -3.2}, "Np 5f": {"electrons_per_atom": 4.2, "centre_eV": -0.17, "lower_mark_eV": -1.9, "upper_mark_eV": 0.0}, "Cl 3p": {"electrons_per_atom": 5.3, "centre_eV": -3.66, "lower_mark_eV": -4.7, "upper_mark_eV": -2.9}}, "shares_within_0.3_eV_of_the_valence_band_top_percent": {"Np 5f": 93, "Cl 3p": 5, "Np 6d": 1, "the rest": 1}, "shares_within_0.3_eV_of_the_conduction_band_bottom_percent": {"Np 5f": 94, "Cl 3p": 2, "Np 6d": 2, "the rest": 1}, "shares_of_the_highest_filled_state_percent": {"Np 5f": 85, "Cl 3p": 9, "Np 6d": 1, "the rest": 4}, "shares_of_the_lowest_empty_state_percent": {"Np 5f": 96, "Cl 3p": 2, "Np 6d": 1, "the rest": 1}}, "ground_state": {"method": "r²SCAN+rVV10", "program": "our DFT code", "energy_above_hull_meV_per_atom": 210, "magnetic_order": "antiferromagnetic"}, "notes_on_the_results": {"notes": ["Part of Np 6d lies far down, among the s bands, which pull its lower mark down to −15.7 eV, and can pull its centre too, which comes out at −5.84 eV, so neither is given as a value.", "Energies are from the valence-band top, and states are counted down to −12 eV, or −17 for Hg 5d, Np 6d and Cl 3p. A shell may have gaps between its marks, so its centre is a mean and needn't be a level. Weight in a distant band can pull a mark far out, and the centre too.", "The remaining notes are on the crystal's structure and ground state.", "The crystal's relaxation began in space group P-31m with 9 atoms in the primitive cell, and didn't keep that symmetry."]}, "run_times": {"this_property": ["Our DFT code, r²SCAN+rVV10 single point with density of states (18 atoms, 36 k-points, 315-point k-mesh for the density of states, spin-polarised): 2.8 min on 16 vCPUs (Intel Xeon)."]}}